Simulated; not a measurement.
{"formula": "SrTiSi3O9", "space_group": "P-6c2", "property": "surface energy and band edges", "of": {"face": "(0 0 0 1)", "termination": "half a plane of SrTi, with 3 O at 1.10 Å beneath it as cut"}, "method": {"name": "r²SCAN on a slab, with HSE06 for the band edges that are marked so", "program": "dft", "known_error": "In our tests on ten faces, ionisation energies were on average 0.4 eV off in HSE06 and 0.8 in r²SCAN, and up to 1.1 and 1.7 too low (MgO), and seven faces' affinities 0.3 and 0.4 eV off on average, and up to 0.9 and 1.2; the surface energy is untested."}, "notes": ["The band edges are the crystal's own, and leave out the face's states in the gap.", "The cut leaves half of one plane on each side, and a face that ends in a whole plane can have very different values.", "The slab is bare and stoichiometric. A learned potential (PET-OMat) chose its cut and starting positions, from which r²SCAN relaxed it, with its middle held. A reconstruction may have been missed.", "The remaining notes are on the crystal's structure and ground state.", "In a wide-gap oxide of Ti, V, Nb, Ta, Mo or W, the gap in r²SCAN is typically 0 to 15% below the measured edge of absorption, by our tests."], "caution": "Some of these results are doubtful; see the notes after them.", "values": {"surface_energy_J_per_m2": 1.83, "ionisation_energy_eV": 4.11, "electron_affinity_eV": 0.44, "ionisation_energy_hse06_eV": 4.84, "electron_affinity_hse06_eV": -0.18, "gap_at_face_eV": 0.74, "filled_surface_states_above_valence_top_eV": 0.67, "empty_surface_states_below_conduction_bottom_eV": 2.26, "tensile_surface_stress_averaged_over_directions_N_per_m": -2.6, "outer_atoms_move_out_from_slab_middle_A": {"Ti": -0.48, "Sr": -0.08}}, "structure": {"cell": {"a": 6.515, "c": 9.82}, "sites": [["Sr", "2a", 0, 0, 0], ["Ti", "2c", "1/3", "2/3", 0], ["Si", "6k", 0.4383, 0.0429, 0.25], ["O", "6k", 0.4104, 0.2791, 0.25], ["O", "12l", 0.0978, 0.4086, 0.1124]], "relaxed_in": "r²SCAN", "starting_structure": "a guess, made by putting other elements into a known structure and scaling its cell", "slab": {"atoms": 168, "thickness_A": 29.5, "surface_cell": {"a": 6.52, "b": 11.29, "gamma": 90.0}}}, "ground_state": {"method": "r²SCAN", "program": "dft", "energy_above_hull_meV_per_atom": 8, "magnetic_order": "none"}, "notes_on_the_results": {"notes": ["Relaxing moves Sr atoms by up to 2.0 Å, so the values are of a face that has rearranged, and may no longer end as it was cut.", "The cut breaks 8.2 Sr–O (2.65 Å) and 8.2 Ti–O (1.95 Å) bonds per nm², besides 8.2 Sr–O (3.41 Å) contacts, for the two new faces together.", "Another cut of this face, which the learned potential puts about as low or lower, wasn't calculated to the end or failed a check."]}, "run_times": {"this_property": ["The learned potential PET-OMat, first guess at the structure, which DFT may not use (28 atoms): 9 s on 4 vCPUs (AMD EPYC).", "The learned potential PET-OMat, screening and relaxations of candidate slabs, 6 runs: from 2.3 min (at most 128 atoms, 1 face) to 12 min (at most 128 atoms, 9 faces) on 16 vCPUs (Intel Xeon), summing to 31 min.", "r²SCAN single point, 23 runs: from 8 s (56 atoms, 24 k-points) to 11 min (140 atoms, 36 k-points, cell with vacuum) on 16 vCPUs, summing to 68 min.", "r²SCAN single point, 5 runs (28 atoms): from 41 s (48 k-points) to 91 s (56 k-points) on 4 vCPUs (Intel Xeon), summing to 5.0 min.", "r²SCAN relaxation in a fixed cell, 6 runs (cell with vacuum): from 79 s (84 atoms, 6 k-points, 16 steps) to 8.2 min (140 atoms, 8 k-points, 8 steps) on 16 vCPUs, summing to 18 min.", "r²SCAN single point with band energies, 3 runs (bands at 14 k-points, cell with vacuum): from 7.5 min (140 atoms, 10 k-points) to 11 min (168 atoms, 6 k-points) on 16 vCPUs (Intel Xeon), summing to 27 min.", "r²SCAN single point with band energies, 2 runs (28 atoms, bands at 1 k-point): 20 s (18 k-points) and 25 s (48 k-points) on 4 vCPUs (Intel Xeon).", "HSE06 single point with band energies (28 atoms, 18 k-points, bands at 1 k-point): 15 s on 16 vCPUs (AMD EPYC).", "HSE06 single point, 3 runs (cell with vacuum): from 2.7 min (84 atoms, 6 k-points) to 11 min (112 atoms, 6 k-points) on 16 vCPUs, summing to 21 min.", "Together these used 44 vCPU-hours.", "These runs were for 6 cuts of its faces together."]}}